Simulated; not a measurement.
{"formula": "NiSbO2I", "space_group": "P2_1/m", "property": "refractive index and optical absorption", "method": {"name": "r²SCAN+U+rVV10 by independent particles, moved to HSE06's gap, without excitons, local fields, phonons or spin–orbit coupling", "program": "dft", "known_error": "We have no test on magnets, and in our tests on 54 other crystals with direct gaps over 1.2 eV, it missed the refractive index measured below the gap by 3% on average."}, "notes": ["The onsets share the error of HSE06's gap. In our tests on 44 magnetic insulators of 3d metals, HSE06 missed the measured gap, mostly an edge of absorption, by 0.7 eV on average, and was usually too wide.", "The remaining notes are on the crystal's structure and ground state.", "In our tests on oxides of divalent Mn or Ni, the gap in r²SCAN with a U was mostly too narrow, by up to 1.8 eV.", "With spin–orbit coupling a gap in r²SCAN+U+rVV10 is usually too narrow, so it needn't be nearer the real one than the gap without.", "r²SCAN+U+rVV10 can choose the wrong magnetic order, or give one to a crystal that really has none."], "caution": "Some of these results are doubtful; see the notes after them.", "values": {"refractive_index_at_long_wavelengths": 2.31, "electronic_permittivity": 5.32, "refractive_index_at_589_nm": 2.47, "refractive_index_at_589_nm_by_polarisation": {"along b": 2.34, "at 26° from c": 2.48, "at 20° from a": 2.58}, "birefringence_at_long_wavelengths": 0.187, "birefringence_at_589_nm": 0.247, "abbe_number": null, "onset_of_direct_absorption_at_1_per_μm_eV": 2.5, "onset_above_band_gap_eV": 0.39, "onset_of_direct_absorption_at_10_per_μm_eV": 3.47, "direct_absorption_at_589_nm_per_μm": 0, "efficiency_of_an_ideal_solar_cell_0.5_μm_thick_by_direct_absorption_percent": 11.3}, "structure": {"cell": {"a": 7.051, "b": 4.082, "c": 6.983, "beta": 95.99}, "sites": [["Ni", "2e", 0.0562, 0.25, 0.1386], ["Sb", "2e", 0.1739, 0.25, 0.626], ["O", "2e", 0.0128, 0.25, 0.8513], ["O", "2e", 0.9489, 0.25, 0.3998], ["I", "2e", 0.4202, 0.25, 0.2295]], "relaxed_in": "r²SCAN+U+rVV10 (U = 2.4 eV on Ni)", "starting_structure": "a guess, made by putting other elements into a known structure and scaling its cell"}, "ground_state": {"method": "r²SCAN+U+rVV10", "program": "dft", "energy_above_hull_meV_per_atom": 98, "magnetic_order": "antiferromagnetic"}, "notes_on_the_results": {"notes": ["Every transition is moved up by 0.75 eV, which makes the least direct gap 2.12 eV, as in HSE06. That is also its band gap, to within 0.02 eV.", "The transition across r²SCAN+U+rVV10's least direct gap is forbidden or nearly so: its Kane energy 2|p|²/m is under 0.01 eV. The first transition at that point whose mean Kane energy is 1 eV or more lies 2.34 eV higher.", "Direct absorption that is under 1 per μm, but can still matter in a thick piece, begins at the least direct gap of 2.12 eV.", "Some polarisation reaches 1 per μm at 2.47 eV, and at 2.55 eV all of them do, a spread of 0.08 eV. The first polarisation lies at 37° from a and the last at 7° from b, 87° apart.", "Up to 9 eV, the mean ε₂, smoothed by 0.1 eV, has peaks of 6.7 at 4.5 eV and 6.3 at 5.9 eV.", "The mean index rises by 0.2545 from 656 to 486 nm, for an Abbe number of 5.8, which doesn't count, since the crystal absorbs at or near those wavelengths.", "Sunlight (AM1.5G) offers 12.3 mA/cm² above the band gap of 2.11 eV, of which a film 500 nm thick on a mirror, with no reflection at its front, absorbs 6.9. With only the radiative loss of a perfect absorber with that gap, a film's efficiency would be 11.3%.", "In a magnet one shift for all transitions is crude, and those within an ion's own shell, which colour many such crystals, are missing. Local fields would lower the index and the absorption most for light polarised perpendicular to its layers. In our tests on four layered semiconductors, that index less the one within the layers was 0.2 to 0.6 too high, so a large birefringence may be half the real one, and a small one many times too small or of the wrong sign. If p, d or f levels of Sb and I form a band edge, spin–orbit coupling mixes them, which can brighten a weak or forbidden transition, though not one that parity forbids, and can shrink the spread between polarisations.", "Spin–orbit coupling, which is left out, narrows the band gap by an estimated 0.17 eV, and may move the onsets by as much. The absorption at 589 nm could then be much stronger."]}, "run_times": {"this_property": ["HSE06 single point with band energies (20 atoms, 3×3×3 k-mesh, bands at 8 k-points, spin-polarised): 2.5 min on 16 vCPUs (Intel Xeon).", "r²SCAN+U+rVV10 single point with independent-particle optics (20 atoms, 96 k-points, 48-point k-mesh for the optics, 221 bands, k·p interpolation between the k-points, spin-polarised): 80 s on 16 vCPUs (Intel Xeon).", "r²SCAN+U+rVV10 single point with independent-particle optics (20 atoms, 96 k-points, 1 k-point for the optics, 49 empty bands, spin-polarised): 92 s on 16 vCPUs (Intel Xeon).", "Together these used 86 vCPU-minutes."]}}